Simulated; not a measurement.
{"formula": "Mg2Cd3TeS4", "space_group": "I-4m2", "property": "point defect", "of": {"defect": "Fe on Mg's site"}, "method": {"name": "r²SCAN+rVV10 supercell at one k-point, searched from several starting structures in PBEsol, corrected for its size, and set against HSE06's band edges", "program": "VASP 6.6.1, with our DFT code for the band edges and the permittivity, and pydefect 0.10.1 for the correction", "known_error": "Twenty-nine levels of Ti to Cu, nearly all in tetrahedral semiconductors, were 0.2 eV from measured ones on average, but both in gaps of over 3.5 eV were 0.8 too high; formation energies were 0.5 eV off for Schottky and Frenkel pairs, nearly all in halides, and a like calculation of neutral oxygen vacancies was 0.8 eV off."}, "notes": ["Charges from +2 to −2 were calculated, in a supercell of 90 atoms whose images lie 12.6 Å apart. There, at one mean-value k-point, away from Γ, VASP relaxed 28 defect structures with PBEsol, and then, with r²SCAN+rVV10, the best at each charge that the defect held. A relaxation stops, often at its first step in the second functional, once it is predicted to gain under 4 meV more in the first or 8 meV in the second, and that gain is counted. One that runs out of steps may have up to 50 meV left. The size correction (after Kumagai and Oba) uses a static permittivity of 8.2 to 8.3 by axis.", "An electron that might trap itself beside it wasn't sought. Only the nearest neighbours are listed, so longer bonds may be left out.", "The remaining notes are on the crystal's structure and ground state.", "The gap in r²SCAN+rVV10 is typically 20 to 30% too narrow, by our tests."], "caution": "Some of these results are doubtful; see the notes after them.", "values": {"host_band_gap_eV": 1.77, "stable_charges": [1, 0], "transition_levels": [{"charges": "+1/0", "above_valence_band_eV": 0.29, "below_conduction_band_eV": 1.48}], "formation_energy_with_fermi_level_at_valence_band_top_eV": {"+1": -0.03, "0": 0.26, "-1": 2.3}, "formation_energy_with_fermi_level_in_mid_gap_eV": 0.26, "growth_for_these_energies": {"favours_the_defect": "most", "chemical_potentials_from_elements_at_0_K_eV": {"Fe": 0.0, "Mg": -2.33}, "in_equilibrium_with": ["the phases into which the crystal would decompose, in its place", "solid MgS from the Materials Project", "solid FeS from the Materials Project"]}, "unpaired_electrons": {"+1": 5, "0": 4}, "capture_of_a_carrier": {"charge_before": 1, "captures": "electron", "zero_phonon_line_eV": 1.48, "relaxation_energy_eV": 0.33, "mean_phonon_energy_meV": 34, "huang_rhys_factor": 9.6, "classical_barrier_to_nonradiative_capture_eV": 1.02, "emission_peak_if_radiative_eV": 1.16, "emission_width_at_300_K_eV": 0.33}}, "structure": {"cell": {"a": 4.211, "c": 28.906}, "sites": [["Mg", "4e", 0, 0, 0.4066], ["Cd", "2a", 0, 0, 0], ["Cd", "4e", 0, 0, 0.1875], ["Te", "2c", 0, 0.5, 0.25], ["S", "4f", 0, 0.5, 0.0495], ["S", "4f", 0, 0.5, 0.6375]], "relaxed_in": "r²SCAN+rVV10", "starting_structure": "a calculated one, made by putting other elements into a structure from the Materials Project or the Crystallography Open Database and relaxing it with the learned potential PET-OMat"}, "ground_state": {"method": "r²SCAN+rVV10", "program": "our DFT code", "energy_above_hull_meV_per_atom": 51, "magnetic_order": "none"}, "notes_on_the_results": {"notes": ["Aligned by the mean electrostatic potential, HSE06's valence-band top lies 0.26 eV below r²SCAN+rVV10's, and its conduction-band bottom 0.18 eV above r²SCAN+rVV10's, whose gap is 1.32 eV with the supercell's settings. These values leave out spin–orbit coupling, which narrows the ground state's gap by 0.09 eV. Unless it is said below, a deep level stays put while those edges move, so its depth changes by that edge's shift.", "No negative state was found to be stable in the gap (though the crossing (0/−1) lies only 0.27 eV inside the conduction band).", "At a charge of 0, with four unpaired electrons and 94% of the atoms' spin on one Fe, it has 4 S at 2.37 Å, where Mg had 4 S at 2.46 Å. At a charge of +1, with five unpaired electrons and 85% of the atoms' spin on one Fe, it has 4 S at 2.31 Å, where Mg had 4 S at 2.46 Å.", "These energies put the crystal 51 meV per atom above its competing phases of other formulas, so it is taken as level with them, which narrows the chemical potentials' range or fixes them.", "At a charge of +1 the defect can capture an electron from the conduction-band bottom, which frees 1.48 eV. The atoms then move, by 2.2 amu^½ Å in mass-weighted distance, and give 0.33 eV to phonons, so the emission peaks at 1.16 eV. Of that relaxation, 0.10 eV is the correction for the cell's size, mostly for the ions' polarisation beyond it. The motion and its forces are only those within the cell. By the forces that set off that motion, the phonons' mean energy is 34 meV, and so the Huang–Rhys factor is 9.6. That makes the band 0.25 eV wide at half its height in the cold, and 0.33 eV at 300 K. The two states' parabolas cross 1.0 eV up, which is the classical barrier to capture without light. Any error in HSE06's gap passes into these energies. Stiff modes rule the phonons' mean energy, so the Huang–Rhys factor is a lower bound. This isn't the light of a transition within Fe's own d or f shells, which wasn't calculated. In our tests in GaN, this method's emission peaks were 0.15 to 0.9 eV too low.", "At a charge of +2 and 0 at least one starting structure didn't settle, or rearranged the whole cell, and is left out. Where Fe has a partly filled d or f shell, its levels are less sure, since r²SCAN misplaces such a shell.", "These numbers aren't settled, and are only for information. With the Fermi level at the valence-band top, the formation energy came out at 7.23 eV at a charge of −2.", "With the Fermi level at the valence-band top, the formation energy is 2.30 eV at a charge of +2. By these runs that charge is never stable, and in a larger cell the defect may not keep it.", "With the Fermi level less than 0.03 eV above the valence-band top its energy is below zero, so it would form until it had pushed the Fermi level back. No growth is in equilibrium with so unstable a crystal. Its own atoms' chemical potentials are on average 0.05 eV higher than those that are used, and one element's may be many times that, which would shift the formation energies, but not the levels."]}, "run_times": {"this_property": ["Our DFT code, r²SCAN single point, 2 runs (10 atoms): 8 s (49 k-points) and 33 s (243 k-points) on 4 vCPUs (Intel Xeon).", "Our DFT code, r²SCAN single point with band energies, 2 runs (10 atoms, 49 k-points): 5 s (bands at 8 k-points) and 15 s (bands at 34 k-points) on 4 vCPUs (AMD EPYC).", "Our DFT code, HSE06 single point with band energies (10 atoms, 81 k-points, bands at 1 k-point): 97 s on 16 vCPUs (AMD EPYC).", "Our DFT code, r²SCAN single point with band energies (10 atoms, 81 k-points, bands at 4 k-points): 11 s on 4 vCPUs (AMD EPYC).", "Our DFT code, r²SCAN DFPT Γ-point phonons, permittivity and Born charges with their ground state (10 atoms, 81 k-points, 200-point k-mesh for the density and further k-points of its own for the field's response): 67 s on 16 vCPUs (AMD EPYC).", "pydefect, finite-size charge corrections, 28 runs: 2 to 3 s each on 4 vCPUs, summing to 64 s.", "Its runs, timed or not, include those on the perfect crystal, and any on an element, but not those behind its hull of competing phases."]}}